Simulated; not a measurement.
{"formula": "FeGeF4", "space_group": "Pmn2_1", "property": "effective masses", "method": {"name": "r²SCAN+U without spin–orbit coupling or phonons, as the bare bands' conductivity masses, averaged over each edge's carriers at 300 K", "program": "The DFT code and BoltzTraP2 26.3.1"}, "notes": ["A carrier's mass is the harmonic mean over directions.", "The distance to the next band is the least at one k-point, among the states within 0.1 eV of the edge.", "The moments are held in their order, which a real crystal may have lost at 300 K. Another order, even of nearly the same energy, can halve or double a heavy mass.", "Values are capped at 50 mₑ. A heavier mass is only rough, and the interpolation's noise can make it far too light.", "These masses can depend strongly on the U, and with the same U two codes differed by a quarter in one of our tests. Real carriers in such a crystal may hop as small polarons, which are left out.", "Coordinates of k are in the reciprocal axes of the conventional cell.", "The remaining notes are on the crystal's structure and ground state.", "In our tests on five chlorides and bromides, the gap in r²SCAN with a U was up to 1.5 eV too narrow. We have tested no fluoride, whose gap may be several eV too narrow.", "r²SCAN+U can choose the wrong magnetic order, or give one to a crystal that really has none."], "caution": "Some of these results are doubtful; see the notes after them.", "values": {"electron_mass_mₑ": 1.2, "electron_masses_by_direction_mₑ": {"along b": 1.1, "along a": 1.3, "along c": 1.4}, "electron_density_of_states_mass_mₑ": 1.2, "effective_density_of_conduction_states_at_300_K_per_cm3": 3.2e+19, "conduction_bottom_at": "zone-boundary point k = (0, 0.5, 0)", "distance_to_the_next_conduction_band_of_its_spin_eV": 0.26, "hole_mass_mₑ": 32, "hole_masses_by_direction_mₑ": {"along b": 24, "along c": 25, "along a": "over 50"}, "hole_density_of_states_mass_mₑ": 16, "effective_density_of_valence_states_at_300_K_per_cm3": 1.5e+21, "valence_top_at": "zone-boundary point k = (0.5, 0.5, 0.5)", "distance_to_the_next_valence_band_of_its_spin_eV": 0.77}, "structure": {"cell": {"a": 5.884, "b": 5.479, "c": 5.377}, "sites": [["Fe", "2a", 0, 0.0397, 0], ["Ge", "2a", 0, 0.5914, 0.425], ["F", "2a", 0, 0.3805, 0.0839], ["F", "2a", 0, 0.8063, 0.7304], ["F", "4b", 0.2058, 0.8223, 0.2617]], "relaxed_in": "r²SCAN+U (U = 2.5 eV on Fe)", "starting_structure": "a calculated one from the Alexandria database"}, "ground_state": {"method": "r²SCAN+U", "program": "dft", "energy_above_hull_meV_per_atom": 142, "magnetic_order": "antiferromagnetic"}, "notes_on_the_results": {"notes": ["Holes, whose edge lies at the zone-boundary point k = (0.5, 0.5, 0.5): 23.7 mₑ along b, 25.0 along c and 78 along a, with a harmonic mean of 31.6. Their density-of-states mass, with all bands and valleys, is 15.6 mₑ. At the edge's own wavevector, the next band of its spin lies 0.79 eV lower. Among the states within 0.1 eV of the edge, that vertical distance falls to about 0.77 eV.", "The remaining notes are on the crystal's structure and ground state.", "Another structure of this formula, one from Alexandria in space group C2/c, lies 18 meV per atom below the crystal."], "on_the_method": {"known_error": "We have no test on magnets or on bands as narrow as its holes', whose masses depend strongly on the functional and the U, and whose real carriers often hop as small polarons."}}, "run_times": {"this_property": ["r²SCAN+U single point with band energies, 5 runs (12 atoms, 240 k-points, spin-polarised): from 35 s (bands at 241 k-points) to 43 s (bands at 131 k-points) on 16 vCPUs (AMD EPYC), summing to 3.3 min.", "BoltzTraP2, band interpolation and Boltzmann transport (12 atoms, 8 bands, 425 irreducible k-points): 9 s on 4 vCPUs (AMD EPYC).", "Together these used 53 vCPU-minutes."]}}